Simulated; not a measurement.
{"formula": "Ba2NiRhO6", "space_group": "Fm-3m", "property": "band gap and magnetic moments under pressure", "method": {"name": "r²SCAN+U (U = 2.4 eV on Ni), from cells of slightly less and more volume with the shape and atoms relaxed, at 0 K", "program": "dft", "known_error": "In our tests of r²SCAN on nine mostly stiff crystals without moments, the gap's dE/d ln V was on average 1.0 eV from the measured one and its dE/dP 7 meV per GPa, though a soft crystal's error per GPa can be many times that, and those tests say nothing of a magnet's slopes."}, "notes": ["The remaining notes are on the crystal's structure and ground state.", "r²SCAN+U can choose the wrong magnetic order, or give one to a crystal that really has none."], "caution": "The crystal's structure or ground state is in some doubt; see the notes after the results.", "structure": {"cell": {"a": 8.026}, "sites": [["Ba", "8c", 0.25, 0.25, 0.25], ["Ni", "4a", 0, 0, 0], ["Rh", "4b", 0.5, 0.5, 0.5], ["O", "24e", 0.2581, 0, 0]], "relaxed_in": "r²SCAN+U (U = 2.4 eV on Ni)", "starting_structure": "a calculated one from the Alexandria database"}, "values": {"gap_slope_with_pressure_meV_per_GPa": 12.0, "gap_slope_with_log_volume_eV": -1.67, "least_direct_gap_slope_with_log_volume_eV": -2.18, "log_moment_slope_with_log_volume": 0.1, "hydrostatic_bulk_modulus_GPa": 139}, "ground_state": {"method": "r²SCAN+U", "program": "dft", "energy_above_hull_meV_per_atom": 19, "band_gap_eV": 0.52, "magnetic_order": "antiferromagnetic"}, "notes_on_the_results": {"notes": ["With 2% less and more volume (steps of 0.02 in ln V), and the shape and atoms relaxed, in the same magnetic order, the pressure changes by +2.92 and −2.66 GPa, which is a bulk modulus of 139 GPa.", "The r²SCAN+U gap changes by +30 meV when squeezed and by −37 meV when stretched, so dE/d ln V is −1.67 eV and dE/dP is 12.0 meV per GPa.", "The least direct gap changes by +45 meV when squeezed and by −42 meV when stretched, so its dE/d ln V is −2.18 eV and its dE/dP is 15.6 meV per GPa.", "The integral of the spin density's size, which is 0.49 μB per atom, changes by −0.20% when squeezed and by +0.19% when stretched, so d ln m/d ln V is 0.10.", "The remaining notes are on the crystal's structure and ground state.", "In its magnetic order, a distortion shifts atoms by up to 0.01 Å, which is averaged out in the structure that is given.", "The crystal has moments on Rh, which has no U, and in our tests on such compounds the gap in r²SCAN+U was typically a third of HSE06's.", "The ground state leaves out spin–orbit coupling, which is strong on Rh, and can change or remove the moments, and with them the order and any gap."]}, "run_times": {"this_property": ["r²SCAN+U relaxation in a fixed cell, 5 runs (40 atoms, 100 k-points, spin-polarised): from 32 s (1 step) to 72 s (4 steps) on 16 vCPUs (AMD EPYC), summing to 3.9 min.", "r²SCAN+U single point with band energies, 3 runs (40 atoms, 100 k-points, spin-polarised): from 32 s (bands at 21 k-points) to 44 s (bands at 22 k-points) on 16 vCPUs (AMD EPYC), summing to 1.9 min.", "Together these used 93 vCPU-minutes."]}}